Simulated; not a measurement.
{"formula": "Rb2SnBr6", "space_group": "Fm-3m", "property": "relaxed structure and ground state", "method": {"name": "PBEsol", "program": "dft", "in_general": "The crystal is relaxed with density functional theory in a plane-wave PAW code, using PBEsol, a GGA functional, with spin. DFT starts from a learned potential's guess (PET-MAD or PET-OMat) where that lies near the starting structure, and from the starting structure too where the guess goes far. A few collinear magnetic orders are tried wherever a moment survives, and the relaxation keeps the starting symmetry unless such an order lowers it. All this is at 0 K, for perfectly ordered crystals, without zero-point energy, spin–orbit coupling, a Hubbard U or long-range dispersion forces."}, "values": {"volume_Å3_per_atom": 33.46, "density_g_per_cm3": 4.24, "formation_energy_eV_per_atom": -1.208, "band_gap_eV": 1.15, "least_direct_gap_eV": 1.15, "magnetic_order": "none"}, "structure": {"cell": {"a": 10.64}, "sites": [["Rb", "8c", 0.25, 0.25, 0.25], ["Sn", "4a", 0, 0, 0], ["Br", "24e", 0.2458, 0, 0]], "relaxed_in": "PBEsol", "starting_structure": "a calculated one from the Materials Project", "before_relaxation": {"space_group": "Fm-3m", "cell": {"a": 10.782}, "sites": [["Rb", "8c", 0.25, 0.25, 0.25], ["Sn", "4a", 0, 0, 0], ["Br", "24e", 0.2432, 0, 0]]}}, "notes_on_the_results": {"notes": ["Relaxed Rb₂SnBr₆: space group Fm-3m, 9 atoms in the primitive cell, 33.46 Å³ per atom, 4.24 g/cm³", "Neighbours: Rb has 12 Br at 3.76 Å [RbBr₁₂ cuboctahedron]. Sn has 6 Br at 2.62 Å [SnBr₆ octahedron]. Br has 1 Sn at 2.62 Å and 4 Rb at 3.76 Å.", "Formation energy: −1.208 eV per atom, from bcc Rb (space group Im-3m), white Sn (space group I4_1/amd; PBEsol puts this form 26 meV per atom lower than grey Sn) and solid Br₂ (space group Cmce).", "Magnetism: no moments survive from a start with parallel spins.", "Band gap (PBEsol): 1.15 eV, direct, at Γ."]}, "run_times": {"this_calculation": ["PBEsol single point, 2 runs (9 atoms): 5 s (5×5×5 k-mesh) and 6 s (3×3×3 k-mesh, spin-polarised) on 4 vCPUs (AMD EPYC).", "PBEsol relaxation (9 atoms, 3×3×3 k-mesh, 4 steps): 5 s on 4 vCPUs (AMD EPYC).", "PBEsol single point with band energies, 2 runs (9 atoms, 3×3×3 k-mesh): 7 s (bands at 20 k-points) and 9 s (bands at 2 k-points) on 4 vCPUs (AMD EPYC).", "Together these used 2.1 vCPU-minutes."]}}